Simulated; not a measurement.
{"formula": "URhGe2", "space_group": "Immm", "property": "orbital make-up of the electronic states", "method": {"name": "r²SCAN, with Löwdin's projections of the states", "program": "our DFT code", "known_error": "In our tests on 61 crystals, our DFT code and VASP agreed within 0.05 eV on a centre and 1 point on a share nine times in ten, but another choice of orbitals often changes a share by 10 to 60% of itself, and typically moves a centre by 0.1 eV, or by 0.3 for an early metal's d and 0.7 for a metal's p."}, "notes": ["Our DFT code projects the states on free atoms' orbitals, made orthogonal by Löwdin's method, and our own script averages over energy, so counts and shares are approximate.", "A shell's centre is the mean energy of the middle 80% of its filled states, over all its element's atoms, and its marks are the means around their 10% and 90% points. Its count includes its share of the bonds, so a formally empty shell has one too.", "Energies are from the Fermi level, and states are counted down to −12 eV, or −17 for U 6d, Ge 4s and Ge 4p. A shell may have gaps between its marks, so its centre is a mean and needn't be a level. Weight in a distant band can pull a mark far out, and the centre too.", "In reality the 5f states of U are much changed by spin–orbit coupling and by correlation, which are left out, so their figures are only a rough guide.", "Densities of states are of both spins, and are converged to about 5%, except beside narrow peaks and in dips. Those at the Fermi level are averaged over about 0.1 eV, so beside a steep edge they take in its tail.", "The rest of the states lies in shells that aren't named, such as most elements' outer s, or in no orbital, as between the atoms. Most metals' empty p shells aren't projected on, so their neighbours' counts and shares take in part of that weight.", "The d shell of U is wide enough to take in part of the neighbours' states, so its weight in the filled states and at the Fermi level can be too high.", "The remaining notes are on the crystal's structure and ground state.", "A partly filled 5f shell has several states in r²SCAN, and a calculation can end in one that is up to 0.1 eV per atom above the lowest, with another gap and another ranking of the magnetic orders. In our tests, r²SCAN's volumes for metals with moments on uranium ran from 4% too small to 7% too large.", "DFT can miss strong correlation in the 5f bands of uranium, so the real states at the Fermi level may be quite different.", "r²SCAN can give a metal moments that are too large, or that the real one lacks, and can choose the wrong order."], "caution": "The crystal's structure or ground state is in some doubt; see the notes after the results.", "values": {"filled_shells": {"U 6d": {"electrons_per_atom": 2.6, "centre_eV": -3.19, "lower_mark_eV": -9.0, "upper_mark_eV": -0.6}, "U 5f": {"electrons_per_atom": 2.9, "centre_eV": -0.69, "lower_mark_eV": -2.3, "upper_mark_eV": -0.2}, "Rh 4d": {"electrons_per_atom": 8.3, "centre_eV": -3.08, "lower_mark_eV": -5.0, "upper_mark_eV": -1.4}, "Ge 4s": {"electrons_per_atom": 1.3, "centre_eV": -8.87, "lower_mark_eV": -10.6, "upper_mark_eV": -4.2}, "Ge 4p": {"electrons_per_atom": 2.6, "centre_eV": -3.19, "lower_mark_eV": -6.4, "upper_mark_eV": -0.9}}, "states_at_the_fermi_level_per_eV_per_atom": 0.65, "mean_states_per_eV_per_atom_in_ranges_from_the_fermi_level": {"−1.5 to 0 eV": 0.92, "−0.3 to 0 eV": 0.83, "0 to 0.3 eV": 0.51, "0 to 1.5 eV": 0.96}, "shares_at_the_fermi_level_percent": {"U 5f": 53, "Ge 4p": 15, "U 6d": 14, "Rh 4d": 13, "Ge 4s": 2, "the rest": 3}, "states_at_the_fermi_level_per_eV_per_atom_of_its_element": {"U 6d": 0.37, "U 5f": 1.37, "Rh 4d": 0.35, "Ge 4s": 0.024, "Ge 4p": 0.2}}, "structure": {"cell": {"a": 4.301, "b": 8.85, "c": 16.125}, "sites": [["U", "4g", 0, 0.2426, 0], ["U", "4i", 0, 0, 0.2074], ["Rh", "8l", 0, 0.2475, 0.3552], ["Ge", "4i", 0, 0, 0.4241], ["Ge", "4j", 0.5, 0, 0.0757], ["Ge", "8l", 0, 0.3435, 0.1988]], "relaxed_in": "r²SCAN", "starting_structure": "a calculated one from the Materials Project"}, "ground_state": {"method": "r²SCAN", "program": "our DFT code", "energy_above_hull_meV_per_atom": 0, "magnetic_order": "antiferromagnetic"}, "notes_on_the_results": {"notes": ["Within 1.5 eV of the Fermi level the density of states, per eV and atom and averaged over about 0.1 eV, is highest (2.09) at +1.15 eV. Within 1.5 eV of the Fermi level it is lowest (0.44) at +0.65 eV.", "The remaining notes are on the crystal's structure and ground state.", "The ground state's moments on uranium are the spins alone, without the orbital moments that spin–orbit coupling brings. The real moments on uranium, and their order, may be quite different, and in many such metals they vanish.", "In its magnetic order, a distortion strains the crystal by up to 0.8% and shifts atoms by up to 0.05 Å, which is averaged out in the structure that is given."]}, "run_times": {"this_property": ["Our DFT code, r²SCAN single point with density of states (32 atoms, 5×5×5 k-mesh, 576-point k-mesh for the density of states, spin-polarised): 17 min on 16 vCPUs (AMD EPYC)."]}}